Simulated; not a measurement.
{"formula": "LiC3O3N3H3Cl", "space_group": "R3m", "property": "band gap under pressure", "method": {"name": "r²SCAN+rVV10, from cells of slightly less and more volume with the shape and atoms relaxed, at 0 K", "program": "dft", "known_error": "In our tests of r²SCAN on nine mostly stiff crystals without moments, the gap's dE/d ln V was on average 1.0 eV from the measured one and its dE/dP 7 meV per GPa, though a soft crystal's error per GPa can be many times that."}, "notes": ["Its molecules, chains or layers are only weakly bound to one another, so the modulus, and any slope per GPa, is rough.", "The remaining notes are on the crystal's structure and ground state.", "The gap in r²SCAN+rVV10 is typically 20 to 30% too narrow, by our tests."], "caution": "Some of these results are doubtful; see the notes after them.", "structure": {"cell": {"a": 7.701, "c": 9.199}, "sites": [["Li", "3a", 0, 0, 0], ["C", "9b", 0.105, 0.895, 0.6066], ["O", "9b", 0.1966, 0.8034, 0.606], ["N", "9b", 0.2333, 0.7667, 0.2733], ["H", "9b", 0.1559, 0.8441, 0.2709], ["Cl", "3a", 0, 0, 0.2577]], "relaxed_in": "r²SCAN+rVV10", "starting_structure": "a measured one from the Crystallography Open Database"}, "values": {"gap_slope_with_pressure_meV_per_GPa": -12.7, "gap_slope_with_log_volume_eV": 0.32, "least_direct_gap_slope_with_log_volume_eV": 0.2, "hydrostatic_bulk_modulus_GPa": 24.9}, "ground_state": {"method": "r²SCAN+rVV10", "program": "dft", "energy_above_hull_meV_per_atom": 0, "band_gap_eV": 5.3, "magnetic_order": "none"}, "notes_on_the_results": {"notes": ["With 2% less and more volume (steps of 0.02 in ln V), and the shape and atoms relaxed, the pressure changes by +0.54 and −0.45 GPa, which is a bulk modulus of 24.9 GPa. Each 1% of volume changes a by 0.13% and c by 0.73%.", "The r²SCAN+rVV10 gap changes by −6 meV when squeezed and by +6 meV when stretched, so dE/d ln V is 0.32 eV and dE/dP is −12.7 meV per GPa.", "The least direct gap changes by −7 meV when squeezed and by +1 meV when stretched, so its dE/d ln V is 0.20 eV and its dE/dP is −8.2 meV per GPa. The two sides differ, so that slope is rough.", "Its elastic constants didn't settle whether the structure is mechanically stable, and these results are for it with its symmetry kept.", "A slope of under 1 eV in the volume is within the method's error, so even its sign is unsure."]}, "run_times": {"this_property": ["r²SCAN+rVV10 relaxation in a fixed cell, 5 runs (14 atoms, 256 k-points): from 7 s (1 step) to 12 s (6 steps) on 16 vCPUs (AMD EPYC), summing to 49 s.", "r²SCAN+rVV10 single point with band energies, 3 runs (14 atoms, 54 k-points): from 12 s (bands at 24 k-points) to 13 s (bands at 28 k-points) on 4 vCPUs (AMD EPYC), summing to 37 s.", "Together these used 16 vCPU-minutes."]}}